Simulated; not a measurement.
{"formula": "Cu2MnGe", "space_group": "P4/mmm", "property": "magnetocrystalline anisotropy and orbital moments", "method": {"name": "r²SCAN with spin–orbit coupling, in the projected form, by second variation, summed by tetrahedra", "program": "dft", "known_error": "On 20 ferromagnetic metals in our tests, given their measured structures and orders, it had the measured easy direction for 16 and the anisotropy constant within a factor of two for 10, but another order can reverse its sign. r²SCAN has no unique form for spins that can tilt. On 60 random magnets with small cells, in the DFT code but with smearing, older PAW data and coarser k-meshes, the spin–orbit part in its multicollinear form, which we trust less, differed from the projected form's by a median of 21%, and had the other sign for 6. In the projected form, second variation came within 10% of self-consistent runs for 56 of the 58 of those that had both."}, "notes": ["In the calculated order, spins are opposed in all of the Mn–Mn pairs at 3.70 Å and in none at 3.80 Å. The real crystal's pattern can be another.", "The anisotropy is for 0 K, and includes the dipolar energy. We haven't tested the orbital moments against measurements.", "The remaining notes are on the crystal's structure and ground state.", "r²SCAN can give a metal moments that are too large, or that the real one lacks, and can choose the wrong order."], "values": {"anisotropy_constant_MJ_per_m3": 0.53, "anisotropy_energy_meV_per_magnetic_atom": 0.17, "easy_axis": "c", "direction_is_clear_of_the_k_point_error": true, "orbital_moments_μB": {"spins along c": {"Mn": 0.009}, "spins along a": {"Mn": 0.007}}}, "structure": {"cell": {"a": 3.695, "c": 3.801}, "sites": [["Cu", "2e", 0, 0.5, 0.5], ["Mn", "1a", 0, 0, 0], ["Ge", "1c", 0.5, 0.5, 0]], "relaxed_in": "r²SCAN", "starting_structure": "a calculated one from the Alexandria database"}, "ground_state": {"method": "r²SCAN", "program": "dft", "energy_above_hull_meV_per_atom": 14, "magnetic_order": "antiferromagnetic"}, "notes_on_the_results": {"notes": ["Spin–orbit coupling is added to the collinear state by second variation. In r²SCAN the spin moments within atomic spheres are Mn ±3.60 μB.", "The easy axis is c. Spins at right angles to it, along a, cost 0.170 meV per magnetic atom more, so K = 0.53 MJ/m³, to within about 0.01 from the k-points and how they are summed.", "In meV per magnetic atom, the energy along a less that along c is made of +0.118 from spin–orbit coupling in second variation with smearing, +0.001 from removing the smearing and +0.052 from the dipolar fields between the atoms (without a sample's shape). Half the change in each element's spin–orbit energy is Cu −0.027, Mn +0.087, Ge +0.059. That splits what two elements cause together equally between them, and would add up to the first part if second order were exact.", "Orbital moments are means over a site's atoms, projected on orthogonalised (Löwdin) atomic orbitals, in second variation, and positive where parallel to the atom's spin.", "The dipolar part is summed over the spin density of the run without spin–orbit coupling. It leaves out each atom's field on itself, taking an atom to be all the points that lie nearest to it. With touching spheres as the atoms, it would be +0.053 meV per magnetic atom, in place of +0.052.", "In its projected form, r²SCAN sees the spin density only along the direction that is being tested, so a tilt of the spins away from that direction has no exchange field.", "The finest k-mesh has 3,456 points. The directions' energies are summed on it by tetrahedra, which have no smearing but converge more slowly with the k-mesh. The density, the spin and orbital moments and the elements' shares have a Gaussian smearing of 0.1 eV. The PAW data and the cutoff, of 528 eV, are the defaults of the DFT code."]}, "run_times": {"this_property": ["r²SCAN single point (8 atoms, 432 k-points, spin-polarised): 16 s on 4 vCPUs (Intel Xeon).", "NumPy and SciPy, dipolar sum over the spin density: 3 s on 4 vCPUs (Intel Xeon).", "r²SCAN single point with force-theorem magnetic anisotropy, continued from the converged state (8 atoms, 432 k-points, 3,456-point k-mesh for the non-self-consistent bands, spin-polarised): 3.0 min on 4 vCPUs (Intel Xeon).", "Together these used 13 vCPU-minutes."]}}